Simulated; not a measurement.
{"formula": "W5B21", "space_group": "P6_3/m", "property": "the thermal expansion, the Grüneisen parameter, and the volume and bulk modulus when warm", "method": {"name": "quasi-harmonic phonons, starting from the crystal as relaxed in r²SCAN", "program": "The DFT code; the learned potential PET-OMAD; the learned potential PET-MAD; the learned potential PET-OMat", "settings": {"functional": "r2SCAN", "axes": false}, "run_in": "r²SCAN", "by_quantity": ["bulk modulus: r²SCAN, Reuss's bound at 300 K", "Grüneisen parameter: r²SCAN, quasi-harmonic to first order, at 300 K", "heat capacity: r²SCAN, quasi-harmonic to first order, at constant pressure, with the electrons' part, if any, at 300 K", "linear thermal expansion: r²SCAN, quasi-harmonic to first order, at 300 K; a mean over directions", "mean linear thermal expansion: r²SCAN, quasi-harmonic to first order; a mean over directions"], "in_general": "Phonons at a few wavevectors are calculated with the crystal pulled and pushed, after relaxing it in the chosen functional. Grüneisen's relation gives the expansion, at the volume of 0 K. Further anharmonicity and magnetic disorder are left out. For 50 simple crystals at 300 K, PBEsol and r²SCAN were typically 5–10% off measurement, and one time in ten a quarter off (Adachi, 2009; Corruccini and Gniewek, 1961; others). The DFT code gives the forces and stresses. Our own scripts take the compliance and the phonons by finite differences, and sum over the modes. Learned potentials, on structures that they relaxed, usually guide the choice of wavevectors and swelling.", "caveats": ["Learned potentials only chose its wavevectors and screened its stability.", "This first-order formula was chosen here over the full quasi-harmonic one because it matched measured expansions better, and this crystal may have been among those compared.", "The compound usually called WB₄ is really about WB₄.₂, with triangles of B in place of a third of the W on one site, at random. This is an ordered model of it. Stoichiometric WB₄, made under high pressure, is calculated apart."]}, "caution": "Some of these results are doubtful; see the notes after them.", "values": {"mean_linear_thermal_expansion_at_300_K_by_r²SCAN_in_10⁻⁶/K": 4.4, "mean_linear_thermal_expansion_from_300_to_1000_K_by_r²SCAN_in_10⁻⁶/K": 6.3, "mean_Grüneisen_parameter_at_300_K_by_r²SCAN": 1.38, "thermal_pressure_coefficient_at_300_K_by_r²SCAN_in_MPa/K": 3.77, "Reuss_bulk_modulus_at_300_K_by_r²SCAN_in_GPa": "282.8 (and 292.8 at 0 K without vibrations)", "heat_capacity_at_constant_pressure_at_300_K_by_r²SCAN_in_J/(K·mol_of_atoms)": 14.1, "volume_at_300_K_with_vibrations_by_r²SCAN_in_Å³_per_atom": "8.59 (and 8.50 without them)", "mean_linear_thermal_expansion_at_300_K_in_the_full_quasi-harmonic_approximation_by_r²SCAN_in_10⁻⁶/K": 4.5, "share_of_the_positive_part_of_the_expansion_at_300_K_that_modes_with_a_negative_Grüneisen_parameter_cancel_by_r²SCAN_in_%": 0}, "structure": {"cell": {"a": 8.969, "c": 6.346}, "sites": [["W", "2a", 0, 0, 0.25], ["W", "2c", "1/3", "2/3", 0.25], ["W", "6h", -0.0017, 0.3354, 0.25], ["B", "6h", 0.5478, 0.3364, 0.25], ["B", "12i", 0.1106, 0.2225, 0.0019], ["B", "12i", 0.1109, 0.5539, -0.0051], ["B", "12i", 0.2197, 0.4438, -0.0039]], "relaxed_in": "r²SCAN", "starting_structure": "a guess, made by ordering the partly filled sites of the structure that Lech et al. measured in 2015"}, "notes_on_the_results": {"notes": ["Thermal expansion, quasi-harmonic to first order, in the DFT code with r²SCAN. The phonons are frozen waves at 2 special wavevectors, in supercells of up to 104 atoms, with the crystal pulled and pushed by up to 0.8%. As a check, a set that samples the zone more coarsely (one special wavevector, in a supercell of 104 atoms) gives a mean coefficient of 4.3 × 10⁻⁶/K and a mean Grüneisen parameter of 1.36. Both sets were chosen by the learned potentials PET-OMAD and PET-MAD, which give 5.6 and 4.4 × 10⁻⁶/K for the mean coefficient, on structures that the potentials relaxed and DFT didn't.", "At 300 K the mean linear coefficient is 4.4 × 10⁻⁶/K. The mean coefficient is 1.5 at 100 K, 3.1 at 200 K, 5.3 at 400 K, 6.0 at 500 K, 6.6 at 700 K, 7.1 at 1000 K and 7.3 at 1300 K, and averages 6.3 from 300 to 1000 K. The modes and the stiffness are kept as at 0 K, so a real crystal's coefficient usually rises further when hot.", "At 300 K the coefficient is the mean Grüneisen parameter, 1.38, times the heat capacity, 2.72 J/(K cm³), over three times the bulk modulus, 284.7 GPa by Reuss's bound, all at the volume that zero-point motion gives at 0 K. The first two multiply to the thermal pressure coefficient, by which the pressure rises at fixed volume: 3.77 MPa/K. The full quasi-harmonic approximation, which lets the crystal soften as it swells and here, as a simplification, takes each frequency as a straight line in the strain, gives 4.5 × 10⁻⁶/K, which is no surer.", "The lowest third of the modes, at 261 cm⁻¹ on average and with 57% of their kinetic energy on W, have a Grüneisen parameter of 1.58, and add 2.6 × 10⁻⁶/K to the mean coefficient. For the middle third (578 cm⁻¹, 99% on B) those are 1.13 and 1.2, and for the highest (884 cm⁻¹, 100% on B) 1.29 and 0.7. In the coarser set of wavevectors the parameters differ from these by up to 0.05, and the frequencies by up to 1%. No mode at these wavevectors has a negative Grüneisen parameter.", "Zero-point motion changes the static crystal's volume by +0.88%, and warming to 300 K by a further +0.20%, which makes 8.59 Å³ per atom. That takes the bulk modulus from the static crystal's 292.8 GPa to 282.8. The heat capacity at 300 K is 14.1 J/(K·mol of atoms) at constant volume, and 14.1 at constant pressure. Of each, 0.1 is the electrons'.", "The calculated modes' frequencies follow, in cm⁻¹ at the volume of 0 K, with each one's Grüneisen parameter under an even pressure in brackets. At M, which stands for 50.0% of the zone: 92 (7.80), 100 (1.30), 105 (1.36), 106 (1.33), 110 (1.45), 129 (2.01), 129 (2.07), 138 (1.79), 144 (1.71), 148 (2.44), 149 (2.30), 152 (1.66), 154 (1.65), 155 (1.84), 159 (1.72), 163 (1.68), 163 (1.79), 166 (1.71), 166 (1.95), 167 (1.68), 173 (1.79), 178 (1.69), 178 (1.62), 180 (1.76), 181 (1.92), 184 (1.75), 188 (1.90), 191 (1.87), 197 (1.69), 202 (1.65), 249 (1.27), 258 (1.24), 261 (1.19), 314 (1.24), 326 (1.17), 335 (1.12), 394 (1.22), 394 (0.96), 403 (1.07), 413 (1.44), 420 (0.81), 436 (0.86), 438 (1.07), 441 (0.30), 444 (1.54), 446 (1.06), 452 (1.25), 460 (1.13), 466 (0.81), 475 (0.90), 475 (1.16), 481 (0.78), 484 (0.85), 489 (0.77), 492 (0.90), 495 (0.84), 497 (0.98), 501 (0.98), 501 (1.00), 505 (0.98), 510 (0.87), 510 (0.99), 514 (1.00), 519 (0.97), 522 (1.11), 522 (1.18), 523 (0.98), 530 (1.13), 531 (1.10), 537 (1.14), 542 (1.22), 547 (1.39), 547 (0.87), 550 (0.92), 557 (1.34), 559 (1.12), 562 (1.39), 563 (1.28), 566 (1.17), 580 (1.07), 585 (1.27), 591 (1.23), 594 (1.15), 599 (1.32), 600 (1.24), 602 (1.25), 604 (1.28), 611 (1.26), 614 (1.15), 614 (1.37), 627 (1.30), 631 (1.16), 635 (1.23), 637 (1.24), 638 (1.23), 653 (1.28), 654 (1.21), 660 (1.19), 682 (1.20), 682 (1.15), 692 (1.22), 699 (1.28), 715 (1.20), 720 (1.23), 724 (1.19), 728 (1.27), 743 (1.17), 2 × 752 (1.20), 760 (1.24), 780 (1.11), 791 (1.36), 792 (1.00), 792 (0.97), 801 (0.99), 808 (1.33), 814 (1.31), 823 (1.29), 830 (1.29), 838 (1.31), 842 (1.27), 843 (1.34), 846 (1.28), 854 (1.34), 856 (1.29), 858 (1.27), 884 (1.28), 885 (1.28), 889 (1.26), 892 (1.30), 895 (1.37), 901 (1.36), 916 (1.36), 919 (1.29), 921 (1.47), 925 (1.44), 927 (1.45), 930 (1.43), 931 (1.43), 932 (1.48), 934 (1.43), 937 (1.43), 938 (1.43), 941 (1.46), 973 (1.30), 974 (1.34), 980 (1.34), 980 (1.38), 981 (1.29), 983 (1.29), 992 (1.28), 996 (1.33), 996 (1.32), 1001 (1.30), 1003 (1.28), 1007 (1.26). At L, which stands for 50.0% of the zone: 2 × 122 (1.71), 2 × 126 (1.76), 2 × 136 (1.51), 2 × 139 (1.76), 2 × 144 (1.81), 2 × 146 (2.04), 2 × 160 (1.93), 2 × 164 (1.85), 2 × 169 (1.75), 2 × 176 (1.66), 2 × 179 (1.56), 2 × 181 (1.84), 2 × 184 (1.85), 2 × 186 (1.89), 2 × 204 (1.58), 2 × 266 (1.19), 2 × 279 (1.21), 2 × 289 (1.22), 2 × 412 (1.01), 2 × 426 (1.00), 2 × 432 (0.87), 2 × 447 (0.85), 2 × 457 (0.95), 2 × 462 (1.04), 2 × 472 (1.13), 2 × 475 (1.07), 2 × 484 (1.06), 2 × 485 (1.15), 2 × 496 (0.92), 2 × 507 (1.08), 2 × 514 (1.07), 2 × 516 (1.02), 2 × 525 (0.82), 2 × 533 (0.83), 2 × 536 (0.96), 2 × 548 (1.08), 2 × 554 (1.25), 2 × 562 (1.31), 2 × 569 (1.27), 2 × 574 (1.22), 2 × 579 (1.23), 2 × 597 (1.13), 2 × 600 (1.23), 2 × 611 (1.23), 2 × 622 (1.25), 2 × 624 (1.23), 2 × 628 (1.21), 2 × 633 (1.34), 2 × 646 (1.25), 2 × 671 (1.27), 2 × 679 (1.24), 2 × 730 (1.19), 2 × 736 (1.19), 2 × 738 (1.24), 2 × 744 (1.22), 2 × 786 (1.12), 2 × 787 (1.00), 2 × 804 (1.29), 2 × 816 (1.30), 2 × 835 (1.26), 2 × 841 (1.31), 2 × 848 (1.31), 2 × 856 (1.29), 2 × 885 (1.26), 2 × 888 (1.29), 2 × 897 (1.38), 2 × 920 (1.32), 2 × 927 (1.43), 2 × 930 (1.44), 2 × 931 (1.44), 2 × 936 (1.46), 2 × 940 (1.45), 2 × 977 (1.32), 2 × 979 (1.31), 2 × 980 (1.34), 2 × 997 (1.29), 2 × 1002 (1.26), 2 × 1003 (1.32).", "In DFT the crystal is stable at the wavevectors that were calculated, near the volume that zero-point motion gives it. The electrons are smeared by 0.25 eV, which can hide an instability that comes from states near the Fermi level. The crystal is stable throughout the zone in the learned potentials PET-OMAD and PET-MAD, on structures that the potentials relaxed and DFT didn't. But in the learned potential PET-OMat, which relaxes the structure in place of DFT, the crystal has an imaginary mode of 58i cm⁻¹ at rest or under a slight strain. None of the distortions that DFT tried, frozen in with nothing relaxed, lowers its energy noticeably. If it has a very soft mode after all, DFT's wavevectors miss what that adds. Left out are defects, melting and other changes of phase, and any anharmonicity beyond the modes' shift with strain."], "on_the_method": {"caveats": ["The crystal is stable throughout the zone in the learned potentials PET-OMAD and PET-MAD, on structures that the potentials relaxed and DFT didn't. But in the learned potential PET-OMat, which relaxes the structure in place of DFT, the crystal has an imaginary mode of 58i cm⁻¹ at rest or under a slight strain."]}}, "run_times": {"this_calculation": ["The learned potential PET-OMAD, relaxation, and quasi-harmonic phonons in supercells (52-atom unit cell): 5.1 min on 16 vCPUs (AMD EPYC).", "The learned potential PET-MAD, relaxation, and quasi-harmonic phonons in supercells (52-atom unit cell): 6.0 min on 16 vCPUs (AMD EPYC).", "The learned potential PET-OMat, relaxation, and quasi-harmonic phonons in supercells (52-atom unit cell): 5.0 min on 16 vCPUs (AMD EPYC).", "The learned potential PET-MAD, search for soft phonons and shears in small supercells, with nothing relaxed (52-atom unit cell, 4 irreducible q-points): 1.8 min on 4 vCPUs (Intel Xeon).", "The learned potential PET-OMat, search for soft phonons and shears in small supercells, with nothing relaxed (52-atom unit cell, 4 irreducible q-points): 84 s on 4 vCPUs (Intel Xeon).", "r²SCAN single point, 228 runs: from 16 s (52 atoms, 150 k-points) to 4.1 min (104 atoms, 48 k-points) on 16 vCPUs, summing to 5.1 h.", "Together these used 86 vCPU-hours."]}}